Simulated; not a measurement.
{"formula": "BaSr3Sn2", "space_group": "Pmc2_1", "property": "lattice thermal conductivity", "of": {"temperature_K": 300}, "method": {"name": "the phonons' Boltzmann equation with three-phonon, four-phonon and isotope scattering, and wave-like tunnelling between branches, on forces from r²SCAN", "program": "The DFT code, phono3py 4.13 and FourPhonon 1.3, with our own scripts for the force constants", "known_error": "In our test of r²SCAN near 300 K on 44 crystals that are bonded in three dimensions, it lay typically 13% above single crystals' measured values and 50% above polycrystals', and one in ten was off by a factor of 2."}, "notes": ["Ba and Sr are ordered here on sites with like surroundings, over which a real sample may mix them at random. The conductivity is the ordered model's. Scattering by disorder is left out, so the disordered alloy's may be several times lower, above all where it mixes unlike masses.", "The conductivity is a mean over directions, for the perfect lattice as it is at 0 K, whether or not that survives to this temperature.", "The force constants were fitted to the forces in 118 randomly displaced supercells, with Born charges found by perturbation theory with r²SCAN.", "The strongest bonds set the cubic forces' share, which says little of a loosely held atom.", "The carriers' medians are weighted by the heat that each mode carries, and that of the free path needn't be the product of the other two. These medians follow whichever modes still carry the heat, so more scattering can raise them.", "Branches are counted from the lowest at each wavevector.", "The phonons' mesh has 637 wavevectors, and a listed mode's share of the heat is that of all its equivalent wavevectors together. The modes nearest Γ also stand for the longer waves that the mesh misses, so their shares, and those of the lowest frequencies, depend on the mesh.", "Tunnelling between branches is in the conductivity, and is left out of the shares of the heat and of the medians.", "An element's sites are numbered in the order in which the structure lists them.", "Wavevectors q are in the reciprocal axes of the conventional cell.", "The values leave out spin–orbit coupling."], "caution": "The crystal's structure or ground state is in some doubt; see the notes after the results.", "values": {"conductivity_W_per_m_K": 0.84, "conductivity_by_axis_W_per_m_K": {"a": 0.85, "b": 0.86, "c": 0.81}, "isotopically_pure_conductivity_W_per_m_K": 0.85, "conductivity_in_100_nm_grains_W_per_m_K": 0.69, "conductivity_by_axis_within_one_100_nm_grain_W_per_m_K": {"a": 0.7, "b": 0.69, "c": 0.68}, "frequency_below_which_heat_is_carried_in_100_nm_grains_cm-1": {"50%": 36, "90%": 87}, "percent_of_heat_by_the_lowest_three_branches_in_100_nm_grains": 57, "lattice_thermal_diffusivity_mm2_per_s": 0.82, "isochoric_heat_capacity_MJ_per_m3_K": 1.02, "heat_carriers": {"median_free_path_nm": 13, "median_speed_km_per_s": 1.6, "median_lifetime_ps": 7.7, "percent_of_heat_capacity_that_carries_half_the_heat": 1.2}, "frequency_below_which_heat_is_carried_cm-1": {"50%": 30, "90%": 83}, "percent_of_heat_by_frequency_cm-1": {"0 to 20": 28, "20 to 30": 22, "30 to 40": 14, "40 to 50": 10, "50 to 60": 6, "60 to 70": 4, "70 to 80": 5, "80 to 90": 4, "90 to 100": 3, "over 100": 4}, "percent_of_heat_by_branch": {"1": 19, "2": 20, "3": 26, "4": 4, "5": 5, "6": 2, "7 to 36": 24}, "modes_that_carry_the_most_heat": [{"branch": 3, "at": "q = (0, 1/7, 0)", "equivalent_wavevectors": 2, "frequency_cm-1": 15, "speed_km_per_s": 3.2, "lifetime_ps": 50, "percent_of_heat": 3.4}, {"branch": 3, "at": "q = (1/13, 0, 0)", "equivalent_wavevectors": 2, "frequency_cm-1": 15, "speed_km_per_s": 3.2, "lifetime_ps": 45, "percent_of_heat": 3.0}, {"branch": 3, "at": "q = (0, 1/7, 1/7)", "equivalent_wavevectors": 4, "frequency_cm-1": 22, "speed_km_per_s": 3.0, "lifetime_ps": 22, "percent_of_heat": 2.4}, {"branch": 3, "at": "q = (1/13, 1/7, 1/7)", "equivalent_wavevectors": 8, "frequency_cm-1": 28, "speed_km_per_s": 3.0, "lifetime_ps": 11, "percent_of_heat": 2.2}, {"branch": 3, "at": "q = (0, 0, 1/7)", "equivalent_wavevectors": 2, "frequency_cm-1": 16, "speed_km_per_s": 2.8, "lifetime_ps": 30, "percent_of_heat": 1.9}, {"branch": 3, "at": "q = (1/13, 1/7, 0)", "equivalent_wavevectors": 4, "frequency_cm-1": 22, "speed_km_per_s": 3.2, "lifetime_ps": 15, "percent_of_heat": 1.8}, {"branch": 3, "at": "q = (1/13, 0, 1/7)", "equivalent_wavevectors": 4, "frequency_cm-1": 24, "speed_km_per_s": 3.3, "lifetime_ps": 13, "percent_of_heat": 1.7}, {"branch": 1, "at": "q = (1/13, 0, 1/7)", "equivalent_wavevectors": 4, "frequency_cm-1": 12, "speed_km_per_s": 1.6, "lifetime_ps": 50, "percent_of_heat": 1.5}], "heat_capacity_weighted_anharmonic_linewidth_percent_of_frequency": 2.0, "cubic_forces_at_classical_thermal_displacements_percent_of_harmonic": 19, "four_phonon_percent_of_heat_carrying_phonons_scattering": 10, "tunnelling_percent_of_conductivity": 15}, "structure": {"cell": {"a": 5.43, "b": 10.134, "c": 8.721}, "sites": [["Ba", "2a", 0, 0.07, 0], ["Sr", "2a", 0, 0.3279, 0.3704], ["Sr", "2b", 0.5, 0.178, 0.6709], ["Sr", "2b", 0.5, 0.4281, 0.0436], ["Sn", "2a", 0, 0.358, 0.7614], ["Sn", "2b", 0.5, 0.147, 0.2781]], "relaxed_in": "r²SCAN", "starting_structure": "a calculated one from the Alexandria database"}, "ground_state": {"method": "r²SCAN", "program": "dft", "energy_above_hull_meV_per_atom": 4, "magnetic_order": "none"}, "notes_on_the_results": {"notes": ["The conductivity would be 10% higher without four-phonon scattering, and unchanged in the relaxation-time approximation.", "Our own correction for the longest sound waves, which phono3py's mesh samples poorly, gives 10% of the conductivity.", "The grains' walls are taken to scatter every phonon. The conductivity in grains includes 0.13 W/(m K) of tunnelling, which was calculated again with the walls' scattering added to the modes' widths. The values by axis within one grain include tunnelling.", "Tunnelling isn't calculated again for the mean values without four-phonon scattering and with one isotope of each element, but is held at 0.13 W/(m K).", "By the fitted force constants, the lowest optical mode at Γ is 46 cm⁻¹, moving the atoms mostly along a, with 45% of its kinetic energy on Sn (29% on Sn1 and 16% on Sn2), 30% on Ba and 26% on Sr (11% on Sr3); and the lowest mode of the waves that double the cell, at q = (0, 1/2, 0), is 26 cm⁻¹, moving the atoms mostly along a, with 38% of its kinetic energy on Sn (26% on Sn1 and 12% on Sn2), 35% on Ba and 28% on Sr (19% on Sr2). Under 40 cm⁻¹ the fit can be off by tens of cm⁻¹, and can hide a weak instability. A mode can be low because its atoms are heavy, so these shares needn't show which atom is held most loosely.", "A separate calculation of its harmonic spectrum, by frozen waves, found no imaginary mode at its own wavevectors.", "The remaining notes are on the crystal's structure and ground state.", "In r²SCAN, a gap as narrow as this crystal's is often half the real one, or less."]}, "run_times": {"this_property": ["Drawing of randomly displaced supercells: 1 s on 4 vCPUs (AMD EPYC).", "r²SCAN single point, 122 runs: from 17 s (36 atoms, 15 k-points) to 2.1 min (60 atoms, 32 k-points) on 16 vCPUs (AMD EPYC), summing to 92 min.", "r²SCAN DFPT permittivity and Born charges with their ground state (12 atoms, 90 k-points, further k-points of its own for the field's response): 96 s on 16 vCPUs (AMD EPYC).", "phono3py and FourPhonon, phonon Boltzmann transport with three-phonon scattering and randomly sampled four-phonon processes, after a fit of force constants to given forces (12 atoms, 637 three-phonon q-points): 2.7 min on 16 vCPUs (AMD EPYC).", "Together these used 26 vCPU-hours."]}}